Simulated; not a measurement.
{"material": "amorphous Hf₆₂Mg₁₇Zr₁₅Si₆ oxynitride with 11% N", "nominal_atomic_percent": {"Hf": 22.67, "Mg": 6.22, "N": 6.98, "O": 56.45, "Si": 2.19, "Zr": 5.49}, "how_its_cells_were_made": "The learned potential PET-MAD-S 1.6 cooled 6 melts of about 99 atoms (starting temperature 4100 to 4500 K) at 89 to 270 K/ps, with its pressure corrected to DFT's, to 45% of their starting temperature, and then to 300 K in a few ps. VASP, in r²SCAN+rVV10 without spin, then relaxed each glass's atoms and volume at 0 K. Springs kept the hot anions from pairing. So fast a quench leaves more disorder than a real glass has, and the composition may really crystallise or unmix.", "cell": "Number 3 of 6. One cell's values scatter about the glass's.", "atoms_in_the_cell": {"Hf": 22, "Mg": 6, "N": 6, "O": 55, "Si": 2, "Zr": 5}, "structure": {"method": "A learned potential's quench, last relaxed in r²SCAN+rVV10 by our DFT code.", "cubic_cell_side_angstrom": 10.487, "positions_angstrom": {"Hf": [[3.44, 6.71, 10.12], [0.9, 5.33, 1.97], [2.17, 2.31, 3.59], [3.24, 4.1, 8.17], [7.69, 0.44, 1.86], [1.02, 7.64, 4.07], [6.84, 9.43, 8.42], [4.52, 1.26, 7.67], [4.68, 4.82, 1.94], [7.9, 5.42, 3.51], [1.43, 7.01, 7.31], [10.46, 4.67, 5.84], [4.62, 8.06, 2.79], [3.2, 5.37, 5.03], [4.48, 7.8, 6.55], [1.85, 9.51, 1.29], [8.34, 7.06, 6.92], [0.19, 4.63, 9.18], [8.85, 2.0, 8.81], [6.53, 4.08, 6.66], [2.53, 2.18, 0.39], [9.67, 7.69, 0.73]], "Mg": [[0.71, 1.86, 6.54], [4.67, 9.74, 0.08], [9.62, 9.83, 7.3], [10.05, 0.6, 4.04], [5.49, 2.48, 3.69], [6.48, 5.8, 9.73]], "N": [[1.15, 3.24, 1.81], [2.56, 7.42, 5.56], [1.96, 4.88, 6.68], [2.8, 0.19, 10.22], [8.31, 9.03, 1.43], [7.75, 0.03, 3.83]], "O": [[9.53, 1.05, 5.88], [8.62, 8.36, 8.49], [9.49, 1.5, 2.21], [7.56, 6.83, 4.96], [5.89, 0.09, 6.75], [2.66, 8.96, 3.27], [10.0, 3.39, 7.58], [7.8, 6.77, 0.4], [6.14, 8.41, 10.03], [2.49, 1.61, 7.49], [4.16, 2.55, 9.36], [10.33, 6.84, 5.63], [6.67, 2.52, 5.32], [1.96, 0.89, 2.08], [4.85, 5.78, 6.14], [1.76, 3.39, 9.43], [3.99, 1.25, 4.2], [8.37, 9.01, 5.96], [8.46, 4.56, 5.34], [10.27, 9.17, 3.83], [9.3, 4.2, 2.42], [0.11, 0.84, 8.43], [3.5, 9.93, 6.96], [7.06, 2.91, 8.22], [4.64, 3.22, 6.92], [3.57, 3.78, 3.81], [10.04, 5.99, 7.79], [9.7, 3.12, 10.42], [4.85, 8.74, 4.71], [2.72, 5.41, 1.1], [7.77, 1.39, 10.44], [6.7, 7.35, 2.68], [6.19, 4.41, 3.24], [10.28, 5.74, 0.31], [6.29, 7.9, 7.29], [1.49, 0.69, 4.78], [4.51, 5.4, 9.03], [0.81, 8.9, 7.34], [6.19, 4.24, 0.46], [7.29, 5.56, 7.82], [5.53, 0.42, 9.28], [5.1, 6.54, 0.91], [4.03, 6.27, 3.33], [1.26, 5.54, 3.95], [1.83, 5.91, 9.09], [0.76, 3.09, 4.87], [5.79, 9.41, 1.71], [0.52, 9.02, 10.34], [4.04, 2.91, 1.39], [6.11, 1.67, 1.95], [1.04, 7.53, 1.91], [9.37, 6.79, 2.85], [3.46, 8.38, 0.89], [3.26, 7.81, 8.31], [8.1, 0.42, 7.9]], "Si": [[6.9, 8.04, 1.06], [9.95, 2.94, 1.6]], "Zr": [[1.81, 10.26, 8.47], [8.29, 8.49, 3.9], [5.91, 2.38, 0.05], [7.55, 0.73, 5.71], [3.2, 10.13, 4.93]]}}, "density": {"method": "The volume that VASP's r²SCAN+rVV10 gave after the learned potential's quench.", "known_error": "It was 4% from the measured density (root mean square) in 45 oxide glasses and dense films.", "g_per_cm3": 7.99}, "thermal_conductivity": {"method": "Calculated by the harmonic theory of Allen and Feldman, in r²SCAN+rVV10 without spin, by our plane-wave PAW DFT code. That relaxed the cell's atoms again at its volume, to 0.003 eV/Å, and found its force constants by perturbation theory, at 500 eV and Γ. They were interpolated to 4×4×4 wavevectors, with the long-ranged forces of the Born charges. A mode's diffusivity sums its couplings to the others by the heat flux, and we gave that sum's delta function a Gaussian's standard deviation of 1.2 meV, which is four spacings of the lower half of the modes. The modes have Bose–Einstein statistics, and the structure is frozen at every temperature. Anharmonicity, the long free paths of sound waves, any electrons' heat and a film's interfaces are left out.", "known_error": "It usually reads low, and it failed its check on films. For about 55 bulk oxide glasses at room temperature, it gave a median 0.8 of the measured value, and 0.65 to 1.1 for eight in ten. About a quarter of those were measured as diffusivities, which we multiplied by our own heat capacities. For 19 oxide and nitride films the median was 0.8 too, but that range was 0.5 to 1.6, and it predicted the changes between one laboratory's films no better than assuming none. In–Zn and In–Ga–Zn oxides read 0.45 to 0.75, and no oxide of Hf or Zr could be checked. Other temperatures are nearly unchecked, and the cold values can be much lower still, as Si₃N₄'s was at 100 K.", "cautions": ["Some of these results are doubtful; see the notes after them."], "at_300_k_w_per_m_k": 0.857, "along_x_y_and_z_at_300_k_w_per_m_k": [0.799, 0.906, 0.864], "by_temperature_w_per_m_k": {"100 K": 0.401, "150 K": 0.567, "200 K": 0.695, "250 K": 0.789, "300 K": 0.857, "400 K": 0.942, "500 K": 0.99, "600 K": 1.02}, "notes_on_the_results": {"cautions": ["In this cell, some interpolated modes away from Γ are imaginary, and are left out."]}}, "dielectric_response": {"method": "Perturbation theory in r²SCAN+rVV10 by our DFT code, on a shifted 2×2×2 mesh, with the ions' part from the harmonic modes at Γ. One soft mode can dominate that part in a cell.", "known_error": "These weren't themselves checked against measurements. In 356 oxide cells both constants were a median 2% above those of a method in VASP, whose static constant erred by about 25% against measured oxides. That one was 1.6 to 1.8 times too high for five of nine films with much La or Zr, and only 0.4 to 0.6 of the four highest measured constants, those of Nb₂O₅, SrTa₂O₆, LaLuO₃ and a bismuth borate.", "electronic_dielectric_constant": 4.49, "static_dielectric_constant": 22.6, "mean_born_charges_e": {"Hf": 4.95, "Mg": 2.21, "N": -3.06, "O": -2.45, "Si": 3.57, "Zr": 4.73}}, "notes_on_the_results": {"remarks": ["1 of the 6 melts showed Bragg peaks at first, and ended amorphous only when cooled again, faster."]}, "run_times": ["r²SCAN+rVV10 relaxation, perturbation theory with a field and Allen–Feldman sums in our DFT code (96 atoms): 665 s on 16 vCPUs (AMD EPYC)."]}